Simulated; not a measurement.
{"formula": "ScCrRh4Al2", "space_group": "P4/mmm", "property": "altermagnetism and spin splitting", "method": {"name": "r²SCAN", "program": "dft", "known_error": "Its classing of a given order agreed with a second analysis for all 137 antiferromagnets in our tests, so it is as sure as the calculated order and structure."}, "notes": ["In the calculated order, spins are opposed in half of the Cr–Cr pairs at 4.31 Å and in all at 6.08 Å. The real crystal's pattern can be another.", "The remaining notes are on the crystal's structure and ground state.", "r²SCAN can give a metal moments that are too large, or that the real one lacks, and can choose the wrong order."], "structure": {"cell": {"a": 4.315, "c": 6.08}, "sites": [["Sc", "1a", 0, 0, 0], ["Cr", "1d", 0.5, 0.5, 0.5], ["Rh", "4i", 0, 0.5, 0.2588], ["Al", "1b", 0, 0, 0.5], ["Al", "1c", 0.5, 0.5, 0]], "relaxed_in": "r²SCAN", "starting_structure": "a calculated one from the Open Quantum Materials Database"}, "values": {"is_altermagnet": false, "largest_spin_moment_within_a_sphere_μB": 2.94}, "ground_state": {"method": "r²SCAN", "program": "dft", "energy_above_hull_meV_per_atom": 0, "magnetic_order": "antiferromagnetic"}, "notes_on_the_results": {"notes": ["It isn't an altermagnet, since a translation takes one spin's atoms to the other's, which makes the two spins' bands the same at every k-point. None of the orders that were searched is one."]}}